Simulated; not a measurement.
{"formula": "AcGa(PO4)2", "space_group": "P-3", "property": "band gap", "method": {"name": "HSE06, without phonons or spin–orbit coupling, but for the values that name the coupling", "program": "dft"}, "notes": ["HSE06's band edges were sought on its k-mesh, at points where the ground state's bands lie at or near their edges, and where its own levels pointed to a narrower gap. So a place that symmetry doesn't fix is usually taken from those bands, and is only rough.", "The change that spin–orbit coupling makes to the gap is from HSE06 made self-consistent with it.", "Coordinates of k are in the reciprocal axes of the conventional cell."], "structure": {"cell": {"a": 4.89, "c": 7.104}, "sites": [["Ga", "1a", 0, 0, 0], ["Ac", "1b", 0, 0, 0.5], ["P", "2d", "1/3", "2/3", 0.2351], ["O", "2d", "1/3", "2/3", 0.4524], ["O", "6g", 0.0718, 0.3382, 0.1736]], "relaxed_in": "r²SCAN", "starting_structure": "a calculated one from the Alexandria database"}, "values": {"band_gap_eV": 7.18, "gap_type": "indirect", "valence_top_at": "A", "conduction_bottom_at": "Γ", "least_direct_gap_eV": 7.54, "least_direct_gap_at": "near k = (0, 0, 0.08)", "band_gap_with_spin_orbit_eV": 7.13, "least_direct_gap_with_spin_orbit_eV": 7.49}, "ground_state": {"method": "r²SCAN", "program": "dft", "energy_above_hull_meV_per_atom": 17, "band_gap_eV": 6.06, "band_gap_with_spin_orbit_eV": 6.03, "magnetic_order": "none"}, "notes_on_the_results": {"on_the_method": {"known_error": "In our tests on 19 crystals other than halides to which it gave over 6 eV, HSE06 missed the measured gap, mostly an edge of absorption, by 0.65 eV on average, and was usually too narrow."}}, "run_times": {"this_property": ["HSE06 single point with band energies, 2 runs (12 atoms): 21 s (36 k-points, bands at 3 k-points) and 21 s (24 k-points, bands at 1 k-point) on 16 vCPUs (Intel Xeon).", "HSE06+SOC single point with band energies (12 atoms, 24 k-points, bands at 1 k-point): 92 s on 32 vCPUs (Intel Xeon).", "Together these used 60 vCPU-minutes."]}}